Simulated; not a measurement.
{"formula": "Na2U2HfSe6", "space_group": "C2/m", "property": "Bader charges", "method": {"name": "r²SCAN+rVV10, with Bader's analysis of the density", "program": "our DFT code", "known_error": "In our tests on over 100 crystals, our DFT code's and VASP's mean charges of an element differed by 0.01 e in the median, and by about 0.3 e at most, in perchlorates, where our DFT code's match a calculation with all the electrons."}, "notes": ["A Bader charge is not an oxidation state: in a salt it's usually smaller, and in an alloy it also counts how the atoms share the space.", "Our own script averages the atoms' charges, and gives any maximum of the density on a bond between two like atoms of a non-metal or metalloid to those atoms.", "Electrons between the atoms, as in an electride, count as an atom's unless the density has a maximum there.", "The values leave out spin–orbit coupling.", "The remaining notes are on the crystal's structure and ground state.", "A partly filled 5f shell has several states in r²SCAN, and a calculation can end in one that is up to 0.1 eV per atom above the lowest, with another gap and another ranking of the magnetic orders.", "The ground state's moments on uranium are the spins alone, without the orbital moments that spin–orbit coupling brings. The real moments on uranium, and their order, may be quite different, or they may vanish.", "r²SCAN puts the filled 5f levels of uranium too high and the empty ones too low, which can close a gap, and then makes its magnetic order unreliable.", "r²SCAN+rVV10 can give a metal moments that are too large, or that the real one lacks, and can choose the wrong order."], "caution": "The crystal's structure or ground state is in some doubt; see the notes after the results.", "values": {"mean_charges_e": {"Na": 0.86, "U": 1.83, "Hf": 2.06, "Se": -1.24}, "mean_basin_volumes_Å3": {"Na": 9.5, "U": 22.1, "Hf": 13.8, "Se": 36.6}}, "structure": {"cell": {"a": 7.128, "b": 12.153, "c": 7.273, "beta": 109.17}, "sites": [["Na", "4g", 0, 0.172, 0], ["U", "4h", 0, 0.3347, 0.5], ["Hf", "2c", 0, 0, 0.5], ["Se", "4i", 0.2286, 0, 0.2689], ["Se", "8j", 0.2342, 0.1557, 0.7317]], "relaxed_in": "r²SCAN+rVV10", "starting_structure": "a calculated one from the Alexandria database"}, "ground_state": {"method": "r²SCAN+rVV10", "program": "our DFT code", "energy_above_hull_meV_per_atom": 50, "magnetic_order": "ferromagnetic", "kind_of_order_is_decided_in_this_method": false}, "notes_on_the_results": {"notes": ["The remaining notes are on the crystal's structure and ground state.", "The magnetic order is undecided, since an order that lay near or below parallel spins in rougher runs has no final run on this structure.", "The ground state's bands, in r²SCAN+rVV10, touch or overlap only slightly, and that functional can close a real gap.", "Spin–orbit coupling takes the ground state's density of states at the Fermi level from 0.08 to 0.10 per eV per atom."]}, "run_times": {"this_property": ["Our DFT code, r²SCAN+rVV10 single point with Bader charges (22 atoms, 144 k-points, spin-polarised): 32 min on 32 vCPUs (Intel Xeon)."]}}